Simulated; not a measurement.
{"title": "Infrared bands before and after a step. First ligand exchange, on amorphous SiO₂ with 4.1 OH per nm²: SiMe₃Cl binds at O–H and loses Me as CH₄", "sort": "first ligand exchange", "process": "Steps of this sort occur in an inhibitor's adsorption for area-selective deposition. These molecules and this surface are one of many combinations that were calculated for comparison, and need not be a working process.", "equation": "O–H* + SiMe₃Cl → O–SiMe₂Cl* + CH₄", "notation": "A star marks what is bound to the surface. Me is methyl.", "surface": "amorphous SiO₂ with 4.1 OH per nm²", "molecules": ["SiMe₃Cl, chlorotrimethylsilane", "CH₄, methane"], "series": [{"series": "on several surfaces: SiMe₃Cl binds at X–H and loses Me as CH₄", "what_changes": "the surface", "here": "amorphous SiO₂ with 4.1 OH per nm²"}, {"series": "on amorphous SiO₂ with 4.1 OH per nm²: SiClL₃ binds at O–H and loses L as HL", "what_changes": "the ligand L", "here": "Me"}, {"series": "on amorphous SiO₂ with 4.1 OH per nm²: a precursor of Si binds at O–H and loses Me as CH₄", "what_changes": "the rest of the precursor", "here": "SiMe₃Cl"}, {"series": "on amorphous SiO₂ with 4.1 OH per nm²: SiMe₃Cl binds at O–H and loses L as HL", "what_changes": "which ligand L reacts", "here": "Me"}], "method": {"structures": "The slab was cut from a glass that the learned potential PET-MAD-S 1.6 quenched from the melt, and that r²SCAN+rVV10 relaxed to zero stress. Its lower part is held, and the cut bonds there are capped with H or OH. That potential chose which silanols to condense, and annealed the top, and r²SCAN+rVV10 then chose among several forms. This is one patch of 1.5 nm² of one glass, whose sites differ from each other and from other patches'. It has strained small rings, and hollows about 5 Å deep. A learned potential (or in a few steps a rule) proposed the step's product, and r²SCAN+rVV10 in our DFT code relaxed it and the surface before the step. Lower forms may exist. The periodic cell is 12.05 by 12.04 Å at 91°, with about 10 Å of vacuum along z. For this record each method relaxed all but the 34 held atoms again, in that same cell, by our quasi-Newton optimiser on VASP's forces, to 0.015 eV/Å unless a doubt says otherwise.", "dft": "Plane-wave PAW DFT in VASP 6.6.1, with a cutoff of 520 eV, the Γ point alone, Gaussian smearing of 0.01 eV, a dipole correction, and no spin unless a note says so. A value is r²SCAN+rVV10's unless it names another method.", "vibrations": "Each method's force constants are from central differences of its forces, at ±0.03 Å, or ±0.015 Å for an H on C, N, O, F or another H. Only the atoms whose positions are listed move: the added and the reacting groups, some other groups whose bond to H the step stretches, shortens or turns, and some of the atoms that hold them. The others are held in place, and atoms that a translation of the slab relates share their constants.", "bands": "A band gathers nearby modes with one assignment, and gives their summed intensity and their mean wavenumber, weighted by the intensities of r²SCAN+rVV10's modes. Another method's modes, and those with every moving H replaced by D, are matched by overlap, and left out where that is poor. Modes under 300 cm⁻¹ aren't given, nor the slab's own, nor most that are dark because like groups move out of phase. A band's coupling is the kinetic energy that the held neighbours would have as free masses, as a share of its own. It's stated from 4%, where the band is less sure, and the band is left out from 8%, or from 30% for a ligand's own motion. Some that are given still lie among the slab's own phonons, and would mix with them.", "assignments": "Our code makes the assignments, by each bond's share of the potential energy and the bends' kinetic energies. Shares are rough for bends, and for bonds in a ring or a bridge, so a name with a share under half is unsure too. “On” lists a group's bonded neighbours, and a dash says nothing of a bond's order. Symmetric and antisymmetric compare a bridge's bonds to like atoms, and otherwise the like bonds of the atom that is named first. A skeletal bend changes the directions of the named atom's bonds to heavy atoms. Its share is scaled down above 1100 cm⁻¹, where such motion is mostly recoil. A group is called hydrogen-bonded if its H points towards a C, N, O or F within 2.2 Å, and weakly so within 2.6 Å. Those limits are 2.3 and 2.9 Å for a heavier chalcogen or halogen, and 1.8 and 2.05 Å for a hydride. A force constant is the Cartesian one between the bond's two atoms, along the bond, and not a valence one.", "intensities": "An intensity is the usual double-harmonic one, per mole of cells, for only the named directions of the field. The normal one is from the slope of the whole cell's dipole, so it includes the slab's screening, and is that for a field in the vacuum. That slope is found from the forces in fields of ±0.1 V/Å in PBEsol, and otherwise from the displacements. The in-plane one sums both directions, from PBEsol's Born charges by perturbation theory, with no dipole correction. These are rough on so few k-points, and what their sum misses zero by is taken off the slab's own heavy atoms. ", "anharmonicity": "“With anharmonicity” is an estimate for stretches of H, which takes each bond as a Morse oscillator whose exponent is from DFT's forces at ±0.06 Å, with one exponent for all of a carbon's H. It's rough for hydrogen-bonded groups."}, "known_errors": ["Against 27 measured bands of groups on oxides and nitrides, mostly as powders or films, r²SCAN+rVV10's wavenumbers (with anharmonicity for stretches of H, and otherwise harmonic) are a median 1.5% off, or 27 cm⁻¹, with 11 too high. 25 are within 6%, and the worst is 9% off. Of 24 differences of 20 cm⁻¹ or more between like bands, 19 have the right sign, and their median error is 60%. 2 more measured bands couldn't be matched with a calculated one. 1 hadn't finished, and couldn't turn the verdict. That missed our marks, which were a median of 2.5%, nine in ten within 6%, four signs in five, and differences to 50%.", "Intensities weren't checked on surfaces. In 21 measured bands of 8 small gases, r²SCAN+rVV10's are a median 18% off, and lie between 0.7 and 1.6 times the measured ones, which are themselves unsure by 10 to 20%.", "On 10 structures, letting one more shell of atoms move moved the bands above 1200 cm⁻¹ by a median of under 0.1% (at most 0.9%), and moved or split the lower ones by a median 0.7% (at most 7.4%). The former's intensities of over 10 km/mol changed by a median of under 1% (at most 87%).", "On 10 structures, a cutoff of 800 eV with finer grids (or on a metal a finer k-mesh and semicore shells) moved the bands above 1200 cm⁻¹ by a median 0.4% (at most 0.9%), and moved or split the lower ones by a median 0.2% (at most 2.1%). The former's intensities of over 10 km/mol changed by a median 3% (at most 25%).", "Wavenumbers are unscaled, and are for this one structure at rest, with its periodic images moving in phase. Overtones, Fermi resonances, line widths, temperature, other conformers and sites, and coupling to groups that are held are all left out."], "before_the_step": {"moving_atoms": "Si₂H₂O₂", "modes_given": "6 of 18", "bands": [{"assignment": "O–H stretch of OH on Si", "at": "O92 O100", "modes": 2, "harmonic_per_cm": {"r²SCAN+rVV10": 3842, "rev-vdW-DF2": 3716, "PBEsol": 3742}, "range_per_cm": [3831, 3861], "by_field_per_cm": {"normal": 3859, "in_plane": 3835}, "with_anharmonicity_per_cm": 3657, "harmonic_with_D_per_cm": 2798, "bond_Å": {"r²SCAN+rVV10": 0.959, "rev-vdW-DF2": 0.97, "PBEsol": 0.97}, "force_constant_eV_per_Å2": 50.8}, {"assignment": "Si–O stretch of OH on Si", "at": "O92", "mixed_with": "motion of the slab's own bonds (16%)", "modes": 1, "harmonic_per_cm": {"r²SCAN+rVV10": 964, "rev-vdW-DF2": 933, "PBEsol": 944}, "harmonic_with_D_per_cm": 944, "bond_Å": {"r²SCAN+rVV10": 1.62, "rev-vdW-DF2": 1.634, "PBEsol": 1.629}, "force_constant_eV_per_Å2": 28.6}, {"assignment": "Si–O stretch of OH on Si", "at": "O100", "share_percent": 76, "mixed_with": "motion of the slab's own bonds (19%)", "coupling_percent": 5, "modes": 1, "harmonic_per_cm": {"r²SCAN+rVV10": 924, "rev-vdW-DF2": 897, "PBEsol": 899}, "harmonic_with_D_per_cm": 907, "bond_Å": {"r²SCAN+rVV10": 1.633, "rev-vdW-DF2": 1.649, "PBEsol": 1.646}, "force_constant_eV_per_Å2": 25.9}, {"assignment": "bend of OH on Si", "at": "O100", "share_percent": 66, "mixed_with": "motion of the slab's own bonds (19%)", "coupling_percent": 5, "modes": 1, "harmonic_per_cm": {"r²SCAN+rVV10": 868, "rev-vdW-DF2": 852, "PBEsol": 852}, "normal_intensity_km_per_mol": {"r²SCAN+rVV10": 79, "rev-vdW-DF2": 87, "PBEsol": 76}, "in_plane_intensity_km_per_mol": {"PBEsol": 280}}, {"assignment": "bend of OH on Si", "at": "O92", "share_percent": 70, "mixed_with": "motion of the slab's own bonds (18%)", "coupling_percent": 5, "modes": 1, "harmonic_per_cm": {"r²SCAN+rVV10": 830, "rev-vdW-DF2": 817, "PBEsol": 812}, "normal_intensity_km_per_mol": {"r²SCAN+rVV10": 20, "rev-vdW-DF2": 20, "PBEsol": 21}}], "positions_Å": "Si71 10.31 0.70 13.22; Si79 11.20 6.60 13.58; O92 11.28 0.95 14.50; H93 11.18 0.40 15.27; O100 11.11 5.31 14.58; H101 11.84 4.69 14.65"}, "after_the_step": {"moving_atoms": "Si₃C₂H₇O₂Cl", "modes_given": "22 of 45", "bands": [{"assignment": "O–H stretch of hydrogen-bonded OH on Si", "at": "O100", "modes": 1, "harmonic_per_cm": {"r²SCAN+rVV10": 3583, "rev-vdW-DF2": 3418, "PBEsol": 3356}, "with_anharmonicity_per_cm": 3358, "harmonic_with_D_per_cm": 2611, "bond_Å": {"r²SCAN+rVV10": 0.972, "rev-vdW-DF2": 0.985, "PBEsol": 0.989}, "force_constant_eV_per_Å2": 44.1, "hydrogen_bond": "2.22 Å from H to Cl"}, {"assignment": "antisymmetric C–H stretch of CH₃ on Si", "at": "C107 C111", "modes": 4, "harmonic_per_cm": {"r²SCAN+rVV10": 3112, "rev-vdW-DF2": 3027, "PBEsol": 3049}, "range_per_cm": [3104, 3120], "with_anharmonicity_per_cm": 2987, "harmonic_with_D_per_cm": 2302, "normal_intensity_km_per_mol": {"r²SCAN+rVV10": 3.1, "rev-vdW-DF2": 2.1, "PBEsol": 0.3}, "in_plane_intensity_km_per_mol": {"PBEsol": 4.9}, "bond_Å": {"r²SCAN+rVV10": 1.093, "rev-vdW-DF2": 1.102, "PBEsol": 1.103}, "force_constant_eV_per_Å2": 30.4}, {"assignment": "symmetric C–H stretch of CH₃ on Si", "at": "C107 C111", "modes": 2, "harmonic_per_cm": {"r²SCAN+rVV10": 3023, "rev-vdW-DF2": 2945, "PBEsol": 2957}, "range_per_cm": [3020, 3025], "with_anharmonicity_per_cm": 2897, "harmonic_with_D_per_cm": 2172, "normal_intensity_km_per_mol": {"r²SCAN+rVV10": 0.4, "rev-vdW-DF2": 0.3, "PBEsol": 0.2}, "in_plane_intensity_km_per_mol": {"PBEsol": 3.3}, "bond_Å": {"r²SCAN+rVV10": 1.093, "rev-vdW-DF2": 1.102, "PBEsol": 1.103}, "force_constant_eV_per_Å2": 30.3}, {"assignment": "antisymmetric deformation of CH₃ on Si", "at": "C107 C111", "modes": 4, "harmonic_per_cm": {"r²SCAN+rVV10": 1439, "rev-vdW-DF2": 1399, "PBEsol": 1376}, "range_per_cm": [1426, 1442], "harmonic_with_D_per_cm": 1037, "normal_intensity_km_per_mol": {"r²SCAN+rVV10": 6.8, "rev-vdW-DF2": 6.3, "PBEsol": 9.5}, "in_plane_intensity_km_per_mol": {"PBEsol": 14}}, {"assignment": "umbrella of CH₃ on Si", "at": "C107 C111", "modes": 2, "harmonic_per_cm": {"r²SCAN+rVV10": 1278, "rev-vdW-DF2": 1249, "PBEsol": 1222}, "range_per_cm": [1276, 1280], "harmonic_with_D_per_cm": 1019, "normal_intensity_km_per_mol": {"r²SCAN+rVV10": 24, "rev-vdW-DF2": 20, "PBEsol": 28}, "in_plane_intensity_km_per_mol": {"PBEsol": 53}}, {"assignment": "antisymmetric Si–O stretch of O on two Si", "at": "O92", "modes": 1, "harmonic_per_cm": {"r²SCAN+rVV10": 1146, "rev-vdW-DF2": 1103, "PBEsol": 1118}, "harmonic_with_D_per_cm": 1148, "bond_Å": {"r²SCAN+rVV10": 1.615, "rev-vdW-DF2": 1.628, "PBEsol": 1.624}, "force_constant_eV_per_Å2": 26.7}, {"assignment": "bend of OH on Si", "at": "O100", "modes": 1, "harmonic_per_cm": {"r²SCAN+rVV10": 996, "rev-vdW-DF2": 992, "PBEsol": 970}, "harmonic_with_D_per_cm": 780}, {"assignment": "Si–O stretch of OH on Si", "at": "O100", "coupling_percent": 4, "modes": 1, "harmonic_per_cm": {"r²SCAN+rVV10": 920, "rev-vdW-DF2": 888, "PBEsol": 903}, "harmonic_with_D_per_cm": 920, "bond_Å": {"r²SCAN+rVV10": 1.63, "rev-vdW-DF2": 1.644, "PBEsol": 1.638}, "force_constant_eV_per_Å2": 25.8}, {"assignment": "rock of CH₃ on Si", "at": "C107 C111", "share_percent": 77, "modes": 2, "harmonic_per_cm": {"r²SCAN+rVV10": 843, "rev-vdW-DF2": 822, "PBEsol": 808}, "range_per_cm": [837, 870], "by_field_per_cm": {"normal": 848, "in_plane": 842}, "harmonic_with_D_per_cm": 721}, {"assignment": "antisymmetric Si–C stretch of CH₃ on Si", "at": "C107 C111", "share_percent": 63, "mixed_with": "skeletal bend at Si on two C, Cl and O (19%)", "modes": 1, "harmonic_per_cm": {"r²SCAN+rVV10": 815, "rev-vdW-DF2": 795, "PBEsol": 798}, "harmonic_with_D_per_cm": 733, "bond_Å": {"r²SCAN+rVV10": 1.841, "rev-vdW-DF2": 1.853, "PBEsol": 1.848}, "force_constant_eV_per_Å2": 16.5}, {"assignment": "rock of CH₃ on Si", "at": "C107 C111", "modes": 1, "harmonic_per_cm": {"r²SCAN+rVV10": 753, "rev-vdW-DF2": 734, "PBEsol": 719}, "harmonic_with_D_per_cm": 586, "normal_intensity_km_per_mol": {"r²SCAN+rVV10": 0.1, "rev-vdW-DF2": 0.1, "PBEsol": 0.2}}, {"assignment": "rock of CH₃ on Si", "at": "C107 C111", "share_percent": 68, "mixed_with": "antisymmetric Si–C stretch of CH₃ on Si (26%)", "modes": 1, "harmonic_per_cm": {"r²SCAN+rVV10": 702, "rev-vdW-DF2": 681, "PBEsol": 671}, "harmonic_with_D_per_cm": 551, "normal_intensity_km_per_mol": {"r²SCAN+rVV10": 0.1, "rev-vdW-DF2": 0.0, "PBEsol": 2.8}}, {"assignment": "Si–Cl stretch of Cl on Si", "at": "Cl115", "coupling_percent": 6, "modes": 1, "harmonic_per_cm": {"r²SCAN+rVV10": 466, "rev-vdW-DF2": 446, "PBEsol": 451}, "harmonic_with_D_per_cm": 452, "bond_Å": {"r²SCAN+rVV10": 2.097, "rev-vdW-DF2": 2.114, "PBEsol": 2.107}, "force_constant_eV_per_Å2": 10.9}], "strongest_left_out_for_their_coupling": ["symmetric Si–C stretch of CH₃ on Si", "skeletal bend at Si on two C, Cl and O", "torsion of OH on Si"], "positions_Å": "Si71 10.30 0.67 13.21; Si79 11.19 6.61 13.59; O92 11.22 0.81 14.52; O100 11.11 5.33 14.59; H101 11.80 4.66 14.56; Si102 12.32 1.52 15.48; C107 11.48 2.37 16.88; H108 10.73 3.08 16.52; H109 10.97 1.64 17.51; H110 12.19 2.92 17.50; C111 13.63 0.31 15.95; H112 14.40 0.78 16.57; H113 13.19 -0.52 16.50; H114 14.12 -0.10 15.06; Cl115 13.27 3.00 14.32"}, "difference_spectrum": {"about": "r²SCAN+rVV10's harmonic spectrum of the moving groups alone, after the step less before, for a field along the normal, with Gaussian lines 20 cm⁻¹ wide at half height. These are its largest peaks above 1060 cm⁻¹ that come from the bands given, each as the km/mol of one line of the same height. A band that only shifts makes a loss beside a gain, though one of the two can be too low or too weak to be listed. Gases aren't included. Nor are any groups that were held, whose intensities can change by as much or more, as an adsorbate screens or turns them.", "peaks": [{"per_cm": 3861, "mostly": "O–H stretch of OH on Si"}, {"per_cm": 3832, "mostly": "O–H stretch of OH on Si"}, {"per_cm": 3583, "mostly": "O–H stretch of hydrogen-bonded OH on Si"}, {"per_cm": 3116, "gain": 2.3, "mostly": "antisymmetric C–H stretch of CH₃ on Si"}, {"per_cm": 1439, "gain": 6.3, "mostly": "antisymmetric deformation of CH₃ on Si"}, {"per_cm": 1279, "gain": 24, "mostly": "umbrella of CH₃ on Si"}, {"per_cm": 1146, "mostly": "antisymmetric Si–O stretch of O on two Si"}], "held_groups": "By PBEsol's forces in fields of ±0.1 V/Å, and with each bond as a local mode, the held bonds' stretches' summed normal intensity goes from 33 to 35 km/mol for 4 O–H."}, "run_times": ["r²SCAN+rVV10 relaxation in VASP, after a rough warm-up in PBEsol, 2 runs (101 to 110 atoms): 773 to 1,930 s each on 32 vCPUs (AMD EPYC).", "r²SCAN+rVV10 force constants and dipole derivatives by finite differences in VASP, after a rough warm-up in PBEsol, 9 runs (101 to 110 atoms): 1,044 to 5,305 s each on 32 vCPUs (AMD EPYC, Intel Xeon).", "rev-vdW-DF2 relaxation in VASP, after a rough warm-up in PBEsol, 2 runs (101 to 110 atoms): 1,492 to 1,601 s each on 16 vCPUs (AMD EPYC, Intel Xeon).", "rev-vdW-DF2 force constants and dipole derivatives by finite differences in VASP, after a rough warm-up in PBEsol, 7 runs (101 to 110 atoms): 645 to 5,304 s each on 16 vCPUs (AMD EPYC, Intel Xeon).", "PBEsol relaxation in VASP, after a rough warm-up in PBEsol, 2 runs (101 to 110 atoms): 990 to 2,276 s each on 16 vCPUs (AMD EPYC).", "PBEsol force constants and dipole derivatives by finite differences in VASP, after a rough warm-up in PBEsol, 7 runs (101 to 110 atoms): 481 to 2,136 s each on 16 vCPUs (AMD EPYC, Intel Xeon).", "PBEsol Born charges by perturbation theory in VASP, after a rough warm-up in PBEsol, 2 runs (101 to 110 atoms): 2,007 to 7,507 s each on 16 vCPUs (AMD EPYC).", "PBEsol forces in two fields along the normal in VASP, after a rough warm-up in PBEsol, 2 runs (101 to 110 atoms): 307 to 394 s each on 16 vCPUs (AMD EPYC, Intel Xeon)."]}